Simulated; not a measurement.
{"formula": "Y2PdSi2", "space_group": "C2/m", "property": "Bader charges", "method": {"name": "r²SCAN, with Bader's analysis of the density", "program": "our DFT code", "known_error": "In our tests on over 100 crystals, our DFT code's and VASP's mean charges of an element differed by 0.01 e in the median, and by about 0.3 e at most, in perchlorates, where our DFT code's match a calculation with all the electrons."}, "notes": ["Sites are numbered by element in the order of the structure's list, and are given only where an element's atoms differ by 0.05 e or more.", "A Bader charge is not an oxidation state: in a salt it's usually smaller, and in an alloy it also counts how the atoms share the space.", "Our own script averages the atoms' charges, and gives any maximum of the density on a bond between two like atoms of a non-metal or metalloid to those atoms.", "Electrons between the atoms, as in an electride, count as an atom's unless the density has a maximum there.", "The remaining notes are on the crystal's structure and ground state.", "r²SCAN can give a metal moments that are too large, or that the real one lacks, and can choose the wrong order."], "structure": {"cell": {"a": 10.5, "b": 4.253, "c": 10.155, "beta": 118.2}, "sites": [["Y", "4i", 0.0041, 0, 0.3239], ["Y", "4i", 0.188, 0, 0.1044], ["Pd", "4i", 0.2724, 0, 0.6403], ["Si", "4i", 0.3666, 0, 0.4374], ["Si", "4i", 0.4869, 0, 0.1154]], "relaxed_in": "r²SCAN", "starting_structure": "a calculated one from the Alexandria database"}, "values": {"mean_charges_e": {"Y": 1.61, "Pd": -1.11, "Si": -1.05}, "charges_of_unlike_sites_e": {"Y1": 1.65, "Y2": 1.56, "Si1": -0.58, "Si2": -1.52}, "mean_basin_volumes_Å3": {"Y": 16.1, "Pd": 21.8, "Si": 23.0}}, "ground_state": {"method": "r²SCAN", "program": "our DFT code", "energy_above_hull_meV_per_atom": 5, "magnetic_order": "ferromagnetic"}, "run_times": {"this_property": ["Our DFT code, r²SCAN single point with Bader charges (10 atoms, 512 k-points, spin-polarised): 45 s on 16 vCPUs (AMD EPYC)."]}}